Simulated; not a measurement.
{"material": "amorphous SiO₂/largely crystalline HfO₂ with an oxide layer of 75% Mg and 25% Ga", "family": "dipole layers between amorphous silica and largely crystalline hafnia", "design": {"dopant": "Ga", "codopant": "Mg", "share": 75}, "added_cations_1e14_per_cm2": {"Ga": 1.81, "Mg": 5.44}, "method": "Learned potentials made this structure. NEP89 quenched the two films, and PET-MAD relaxed them, and then, with every mass set to 25 u, melted the middle of the stack at 5000 K, held it at 3200 K for 4.5 ps, cooled it to 1400 K in 9 ps and then to 100 K, and relaxed it. r²SCAN at 500 eV (PAW, Γ point, dipole correction) then relaxed it for up to 12 steps, towards 0.12 eV/Å. Atoms tagged 0 stayed where the potentials put them, and those tagged 2 moved as one body. The undoped stacks' and crystalline oxides' values were calculated beforehand in the DFT code, with the same PAW files. A threshold shift is the vacuum step of a blank, which is the same stack with a layer of HfO₂, less this stack's.", "check_against_measurements": "This method missed its check: for six elements, differences between mean shifts were 0.32 V off, where 0.25 was allowed and predicting no change gives 0.44. That supports a large change's direction, and not its size. The other quantities are unchecked. No measured shift was compared for Ga.", "limits": "There is no silicon channel, gate metal or fixed charge, and the layer was put at the interface by hand. The potentials have no explicit long-range electrostatics. PET-MAD's energies favour large dipoles more than r²SCAN's do, so it probably exaggerates differences between layers. The slab's free faces can set its gap. The melt's height is fixed by an assumed volume for each oxide, which the added thickness mostly repeats.", "note": "This is one small glass. Its step scatters from glass to glass by 0.6 to 1.2 V, depending on the layer, so only the mean of many is a prediction. A state's shares are as the DFT code divides it among the atoms, and another division would give other shares.", "zero_of_the_shifts": "The blank only adds HfO₂ to HfO₂, which should shift nothing, yet its vacuum step lies 0.26 ± 0.05 V from that of the stack with no layer, for an unknown cause. So the zero of these shifts is unsure by about that much, and those from the blank were mostly more negative than the measured ones. This layer's mean shift is negative from the blank and positive from the stack with no layer, so the calculation doesn't show which way it moves a threshold.", "threshold_shift_of_all_cells_V": {"mean": -0.257, "standard_error": 0.077, "cells": 128, "mean_from_the_stack_with_no_layer": 0.007}, "r2SCAN": {"vacuum_step_hafnia_less_silica_eV": -0.623, "slab_gap_eV": 3.7, "highest_filled_state_shares": {"O": 0.95, "Si": 0.01, "Hf": 0.02, "Mg": 0.02, "Ga": 0.01}, "lowest_empty_state_shares": {"O": 0.58, "Si": 0.1, "Hf": 0.1, "Mg": 0.11, "Ga": 0.1}, "threshold_shift_V": -0.902, "largest_force_left_eV_per_angstrom": 0.039, "dopants": {"Ga": {"effective_coordination_number": 3.81, "oxygen_bond_angstrom": 1.852, "share_of_its_oxygens_on_Si": 0.5, "share_of_its_oxygens_on_Hf": 0.38}, "Mg": {"effective_coordination_number": 3.99, "oxygen_bond_angstrom": 2.006, "share_of_its_oxygens_on_Si": 0.41, "share_of_its_oxygens_on_Hf": 0.59}}, "Si_O_Si_bridges": 42, "oxygens_on_one_Si": 12, "O_O_bonds": 0}, "structure_from_the_learned_potentials": {"cell_angstrom": [10.5, 10.5, 28.0], "elements": "O Si Si O O O Si O O O O Si O Si Si O Si Si O O O Si Si O O O O O O O O O Si O O O Si Si O O O Si O O O O Si O Si O Si O O O O Si O O Si Si O O Si Si O O Si O Si O O O Hf O O Hf O O Hf O O O Hf Hf Hf O O Hf O O Hf O O Hf O O O Hf O O O O O O Hf Hf O O O O O O O O O O O Hf Hf O O O O O O Hf Hf O O Hf O O Hf Hf Hf O O O O Hf O Hf Hf Hf O O O Mg Mg Mg Mg O Ga O Mg O Mg O O O Ga", "tags": "11011110011110101111101110110111100101000000001100000110011111001001000012212211222112212211122211111112211121121222122111212212221122222111122111111111111111111", "positions_angstrom": [[1.24, 2.434, 9.671], [1.661, 8.066, 9.32], [0.545, 3.571, 8.751], [10.488, 2.295, 12.146], [0.076, 4.691, 9.814], [7.875, 2.6, 11.849], [5.226, 0.074, 12.156], [4.433, 6.752, 5.164], [5.133, 9.379, 5.66], [7.312, 9.63, 9.504], [4.784, 5.437, 9.45], [10.074, 6.115, 10.391], [3.034, 7.993, 14.945], [8.955, 9.348, 6.801], [1.764, 9.068, 14.535], [5.259, 4.156, 5.22], [7.856, 9.624, 13.554], [6.773, 8.802, 16.331], [0.44, 8.425, 15.219], [4.867, 1.225, 13.171], [7.535, 5.345, 12.019], [8.358, 6.497, 8.055], [2.416, 9.803, 11.764], [5.181, 9.125, 16.64], [2.195, 3.674, 11.807], [4.256, 7.725, 7.602], [8.675, 6.422, 9.638], [4.695, 6.227, 16.862], [6.817, 6.023, 7.978], [6.499, 9.711, 12.602], [8.58, 8.282, 13.23], [8.329, 5.332, 14.696], [6.204, 0.343, 9.248], [9.848, 2.943, 7.777], [9.446, 10.3, 8.015], [2.101, 6.543, 17.037], [4.066, 5.213, 5.598], [1.397, 2.316, 11.323], [5.896, 3.523, 7.631], [5.955, 1.586, 5.705], [10.474, 4.151, 5.488], [6.244, 3.152, 6.085], [1.408, 8.662, 7.838], [2.59, 8.597, 5.597], [10.284, 9.016, 5.875], [8.441, 7.936, 7.375], [6.989, 3.959, 11.561], [9.344, 0.62, 10.62], [6.064, 0.06, 6.319], [7.864, 3.404, 5.898], [1.165, 8.214, 6.305], [2.559, 4.74, 5.151], [1.379, 4.453, 7.654], [7.427, 1.434, 8.986], [5.284, 0.543, 10.561], [1.242, 4.994, 6.102], [0.971, 6.608, 6.134], [2.588, 6.716, 9.247], [9.057, 1.506, 11.99], [8.535, 0.245, 9.286], [3.986, 9.446, 12.205], [6.83, 4.013, 9.923], [9.262, 3.897, 6.562], [3.867, 6.323, 8.391], [2.248, 9.219, 10.263], [5.434, 0.229, 7.818], [4.122, 8.143, 6.004], [0.342, 7.477, 9.984], [6.134, 4.733, 8.692], [9.126, 5.378, 7.204], [7.634, 10.082, 6.162], [3.843, 5.244, 7.197], [4.016, 2.735, 17.558], [5.588, 7.794, 21.033], [5.586, 0.017, 20.839], [10.447, 2.448, 17.462], [9.087, 7.793, 21.031], [7.339, 5.308, 22.794], [0.333, 7.712, 17.046], [0.48, 3.935, 18.786], [9.09, 0.017, 20.84], [0.336, 2.867, 22.844], [9.087, 4.015, 22.421], [9.238, 5.25, 18.644], [5.601, 0.018, 18.55], [3.836, 5.308, 22.794], [9.085, 2.543, 21.031], [3.129, 5.355, 15.451], [3.836, 8.116, 22.846], [7.337, 2.866, 22.849], [8.899, 10.441, 18.672], [3.937, 9.352, 18.869], [7.047, 7.256, 16.105], [9.088, 9.264, 22.423], [0.338, 8.116, 22.846], [0.338, 0.058, 22.796], [9.765, 8.776, 18.246], [2.227, 0.127, 18.697], [3.062, 6.207, 12.157], [9.835, 5.985, 16.879], [7.354, 6.088, 19.091], [8.724, 3.637, 17.574], [3.922, 4.051, 19.079], [0.336, 5.308, 22.794], [2.088, 4.014, 22.421], [6.51, 5.35, 15.465], [3.77, 6.662, 19.154], [3.659, 3.26, 14.971], [7.337, 0.057, 22.796], [3.898, 1.346, 19.165], [6.55, 3.303, 14.958], [9.089, 5.268, 20.837], [5.915, 4.064, 17.302], [2.088, 0.016, 20.839], [5.588, 5.268, 20.838], [5.588, 2.543, 21.034], [7.245, 1.072, 19.27], [5.588, 4.014, 22.421], [7.337, 6.679, 21.32], [4.866, 5.811, 14.332], [0.308, 0.972, 19.091], [0.435, 6.479, 19.189], [2.088, 2.542, 21.031], [8.964, 1.134, 17.104], [3.837, 2.867, 22.847], [3.837, 1.428, 21.322], [5.442, 5.429, 18.685], [7.338, 8.116, 22.848], [2.086, 5.268, 20.838], [2.088, 9.264, 22.422], [2.203, 1.61, 17.278], [7.346, 9.736, 15.128], [0.336, 6.678, 21.32], [5.588, 9.264, 22.423], [0.336, 1.428, 21.321], [2.087, 7.794, 21.03], [3.837, 0.058, 22.797], [1.373, 5.29, 14.414], [2.168, 0.913, 11.657], [2.092, 5.205, 18.708], [2.079, 0.09, 14.815], [7.336, 1.428, 21.322], [3.837, 6.679, 21.32], [3.653, 7.989, 17.354], [1.596, 8.948, 12.86], [10.313, 5.941, 12.0], [5.448, 3.717, 12.163], [4.013, 7.469, 13.295], [3.97, 4.696, 11.365], [7.232, 2.461, 16.739], [8.618, 6.421, 13.116], [5.52, 1.415, 17.132], [1.503, 5.377, 12.59], [8.714, 0.497, 13.2], [10.063, 4.734, 15.33], [1.895, 9.084, 17.494], [2.029, 1.937, 15.209], [7.244, 9.417, 17.821], [2.614, 4.164, 16.989], [0.354, 2.94, 15.634], [5.165, 2.855, 13.879]]}, "structure_after_r2SCAN": {"cell_angstrom": [10.5, 10.5, 28.0], "elements": "O Si Si O O O Si O O O O Si O Si Si O Si Si O O O Si Si O O O O O O O O O Si O O O Si Si O O O Si O O O O Si O Si O Si O O O O Si O O Si Si O O Si Si O O Si O Si O O O Hf O O Hf O O Hf O O O Hf Hf Hf O O Hf O O Hf O O Hf O O O Hf O O O O O O Hf Hf O O O O O O O O O O O Hf Hf O O O O O O Hf Hf O O Hf O O Hf Hf Hf O O O O Hf O Hf Hf Hf O O O Mg Mg Mg Mg O Ga O Mg O Mg O O O Ga", "tags": "11011110011110101111101110110111100101000000001100000110011111001001000012212211222112212211122211111112211121121222122111212212221122222111122111111111111111111", "positions_angstrom": [[1.33, 2.479, 9.626], [1.701, 8.097, 9.315], [0.545, 3.571, 8.751], [10.646, 2.4, 12.082], [0.069, 4.7, 9.8], [8.027, 2.751, 11.81], [5.32, 0.268, 12.111], [4.433, 6.752, 5.164], [5.133, 9.379, 5.66], [7.333, 9.74, 9.546], [4.793, 5.437, 9.442], [10.113, 6.148, 10.358], [3.175, 8.217, 14.791], [8.955, 9.348, 6.801], [1.908, 9.291, 14.389], [5.259, 4.156, 5.22], [8.007, 9.797, 13.431], [6.938, 9.024, 16.232], [0.574, 8.698, 15.08], [4.907, 1.38, 13.153], [7.607, 5.481, 11.941], [8.358, 6.497, 8.055], [2.556, 9.926, 11.645], [5.349, 9.384, 16.454], [2.322, 3.797, 11.731], [4.256, 7.725, 7.602], [8.715, 6.469, 9.62], [4.797, 6.51, 16.673], [6.817, 6.023, 7.978], [6.637, 9.972, 12.52], [8.68, 8.458, 13.006], [8.469, 5.588, 14.578], [6.235, 0.442, 9.217], [9.848, 2.943, 7.777], [9.446, 10.3, 8.015], [2.254, 6.866, 16.875], [4.066, 5.213, 5.598], [1.546, 2.424, 11.263], [5.896, 3.523, 7.631], [5.955, 1.586, 5.705], [10.474, 4.151, 5.488], [6.244, 3.152, 6.085], [1.408, 8.662, 7.838], [2.59, 8.597, 5.597], [10.284, 9.016, 5.875], [8.441, 7.936, 7.375], [7.097, 4.071, 11.519], [9.411, 0.781, 10.539], [6.064, 0.06, 6.319], [7.864, 3.404, 5.898], [1.165, 8.214, 6.305], [2.559, 4.74, 5.151], [1.379, 4.453, 7.654], [7.462, 1.5, 8.874], [5.344, 0.759, 10.521], [1.242, 4.994, 6.102], [0.971, 6.608, 6.134], [2.594, 6.723, 9.244], [9.201, 1.653, 11.927], [8.562, 0.329, 9.261], [4.129, 9.586, 12.094], [6.917, 4.056, 9.885], [9.262, 3.897, 6.562], [3.867, 6.323, 8.391], [2.358, 9.279, 10.173], [5.434, 0.229, 7.818], [4.122, 8.143, 6.004], [0.383, 7.523, 9.99], [6.134, 4.733, 8.692], [9.126, 5.378, 7.204], [7.634, 10.082, 6.162], [3.843, 5.244, 7.197], [4.167, 3.074, 17.323], [5.76, 8.175, 20.826], [5.759, 0.398, 20.633], [10.626, 2.782, 17.275], [9.26, 8.174, 20.825], [7.512, 5.688, 22.588], [0.482, 8.03, 16.924], [0.639, 4.281, 18.606], [9.262, 0.398, 20.633], [0.509, 3.248, 22.638], [9.26, 4.395, 22.214], [9.393, 5.58, 18.451], [5.761, 0.385, 18.36], [4.009, 5.689, 22.588], [9.258, 2.924, 20.825], [3.271, 5.681, 15.318], [4.009, 8.497, 22.64], [7.509, 3.247, 22.643], [9.058, 10.798, 18.485], [4.102, 9.719, 18.669], [7.19, 7.461, 16.08], [9.261, 9.644, 22.216], [0.51, 8.496, 22.639], [0.511, 0.439, 22.59], [9.901, 9.127, 18.073], [2.396, 0.47, 18.503], [3.179, 6.367, 12.056], [9.999, 6.308, 16.697], [7.521, 6.424, 18.903], [8.897, 3.963, 17.387], [4.097, 4.406, 18.856], [0.509, 5.689, 22.588], [2.26, 4.394, 22.214], [6.657, 5.585, 15.315], [3.953, 7.032, 18.962], [3.858, 3.496, 14.931], [7.51, 0.437, 22.59], [4.061, 1.711, 18.957], [6.754, 3.527, 14.798], [9.262, 5.648, 20.63], [6.108, 4.396, 17.112], [2.261, 0.397, 20.633], [5.76, 5.649, 20.632], [5.76, 2.924, 20.827], [7.405, 1.463, 19.046], [5.76, 4.395, 22.215], [7.509, 7.06, 21.114], [5.03, 6.062, 14.157], [0.475, 1.327, 18.887], [0.599, 6.843, 18.984], [2.26, 2.923, 20.825], [9.148, 1.458, 16.9], [4.01, 3.248, 22.64], [4.01, 1.808, 21.116], [5.606, 5.772, 18.482], [7.51, 8.496, 22.642], [2.259, 5.648, 20.631], [2.26, 9.644, 22.215], [2.373, 1.911, 17.063], [7.553, 9.886, 15.007], [0.509, 7.059, 21.113], [5.761, 9.645, 22.216], [0.508, 1.808, 21.115], [2.259, 8.175, 20.823], [4.01, 0.438, 22.591], [1.519, 5.556, 14.298], [2.345, 1.034, 11.54], [2.248, 5.539, 18.524], [2.246, 0.317, 14.617], [7.509, 1.809, 21.116], [4.009, 7.06, 21.114], [3.801, 8.316, 17.194], [1.713, 9.098, 12.73], [10.389, 5.989, 11.958], [5.564, 3.811, 12.103], [4.169, 7.667, 13.15], [4.083, 4.808, 11.355], [7.429, 2.748, 16.591], [8.714, 6.606, 12.978], [5.667, 1.736, 16.909], [1.621, 5.543, 12.487], [8.9, 0.651, 13.138], [10.222, 5.031, 15.179], [2.048, 9.407, 17.332], [2.177, 2.168, 15.026], [7.391, 9.735, 17.682], [2.71, 4.479, 16.82], [0.52, 3.221, 15.437], [5.326, 3.0, 13.84]]}, "run_times": ["melt and quench of 2 cells with the learned potential PET-MAD, 64 runs (161 atoms): 2,047 to 5,762 s each on 4 vCPUs (AMD EPYC, Intel Xeon).", "r²SCAN relaxation, 128 runs (161 atoms): 95 to 1,109 s each on 16 vCPUs (AMD EPYC, Intel Xeon).", "HSE06 single point, 4 runs (161 atoms): 437 to 727 s each on 16 vCPUs (AMD EPYC, Intel Xeon)."]}